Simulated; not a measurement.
{"formula": "AgScTe2", "space_group": "R-3m", "property": "electric field gradients and quadrupole couplings", "method": {"name": "r²SCAN+rVV10", "program": "dft", "known_error": "In our tests on 74 crystals, 83 quadrupole couplings of various elements lay typically 10% from the measured ones, and within 25% four times in five, though small ones can be far off."}, "notes": ["The gradients are for atoms at rest. Vzz is the tensor's principal value of largest size. A coupling is the size of eQVzz/h, for the isotope's tabulated quadrupole moment Q (Stone, IAEA, INDC(NDS)-0833, 2021).", "Spin–orbit coupling is left out, which can move the gradients at and beside Te. In our tests it moved some heavy elements' by next to nothing, and Bi's in Bi₂Se₃ by over half.", "The remaining notes are on the crystal's structure and ground state.", "r²SCAN+rVV10 puts Cu's and Ag's filled d levels too high, so such a compound's gap is typically 0.6 to 1.1 eV too narrow, and can close.", "With spin–orbit coupling a gap in r²SCAN+rVV10 is usually too narrow, so it needn't be nearer the real one than the gap without."], "caution": "The crystal's structure or ground state is in some doubt; see the notes after the results.", "values": {"sites": {"Ag": {"Vzz_1e21_V_per_m2": -0.44, "asymmetry": 0.0}, "Sc": {"Vzz_1e21_V_per_m2": -0.28, "asymmetry": 0.0, "Vzz_axis": "along c", "isotope": "45Sc", "quadrupole_coupling_size_MHz": 1.5, "highest_NQR_line_MHz": 0.321}, "Te": {"Vzz_1e21_V_per_m2": 0.7, "asymmetry": 0.0}}}, "structure": {"cell": {"a": 4.188, "c": 20.862}, "sites": [["Ag", "3a", 0, 0, 0], ["Sc", "3b", 0, 0, 0.5], ["Te", "6c", 0, 0, 0.2471]], "relaxed_in": "r²SCAN+rVV10", "starting_structure": "a calculated one from the Alexandria database"}, "ground_state": {"method": "r²SCAN+rVV10", "program": "dft", "energy_above_hull_meV_per_atom": 62, "magnetic_order": "none"}, "notes_on_the_results": {"notes": ["The remaining notes are on the crystal's structure and ground state.", "Another structure of this formula, one built by analogy with a form of AgScSe₂, in space group P-3m1, lies 58 meV per atom below the crystal."]}, "run_times": {"this_property": ["r²SCAN+rVV10 single point with electric field gradients (4 atoms, 392 k-points): 12 s on 4 vCPUs (Intel Xeon)."]}}